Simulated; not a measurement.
{"formula": "Pt4Ga3Ge", "space_group": "Pm", "property": "relaxed structure and formation energy", "method": {"name": "r²SCAN", "program": "our DFT code", "known_error": "On alloys and other crystals with few anions or none in our tests, it missed measured formation enthalpies by 0.05 eV per atom and volumes by 1.5% on average. Its competing phases and elements may have used one too. Put on one zero, their energies agreed within 0.13 meV per atom in nine of ten, but about one magnetic run in fifty ended in another state."}, "notes": ["A learned potential took the relaxation's first steps, and DFT finished it. No distortion of lower symmetry was looked for, except any that an order of spins or orbitals brings, so the crystal may be unstable against one.", "The values with spin–orbit coupling rest on a further run, with no atom moved. All the others leave it out. In our tests on six compounds, our DFT code and VASP differed by 0.01 eV per atom on average in the coupling's effect on the formation energy.", "The hull is built from a list of measured and predicted phases of these elements, in the same method. Most of those were relaxed by a learned potential and then loosely by DFT, which in a few left the potential's cell as it was.", "In our tests the cohesive energies of 22 transition metals missed by 0.4 eV per atom on average, and a compound carries its elements' errors in proportion.", "The states at the Fermi level are averaged over about 0.1 eV.", "A label such as Pt1 counts that element's sites, in the structure's order.", "The formation energy is relative to fcc Pt, α-Ga and diamond Ge.", "Our list of phases has no other structure of this formula, so none was compared."], "values": {"formation_energy_eV_per_atom": -0.659, "energy_above_hull_meV_per_atom": 1, "cohesive_energy_eV_per_atom": 5.05, "band_gap_eV": 0.0, "states_at_fermi_level_per_eV_per_atom": 0.31, "unenhanced_sommerfeld_coefficient_mJ_per_K2_per_mol_of_atoms": 0.73, "density_g_per_cm3": 13.52, "volume_Å3_per_atom": 16.3, "magnetic_order": "none", "formation_energy_with_spin_orbit_eV_per_atom": -0.628, "band_gap_with_spin_orbit_eV": 0.0, "states_at_fermi_level_with_spin_orbit_per_eV_per_atom": 0.32, "dimensions_of_bonding": 3, "is_polar": true, "nearest_neighbours_Å": {"Pt–Ge": 2.51, "Pt–Ga": 2.53}, "neighbours": {"Pt1": "2 Ge at 2.53 Å, 4 Ga (1 at 2.54, 1 at 2.61 and 2 at 2.62 Å) and 2 Pt at 2.81 and 2.83 Å", "Pt2": "4 Ga (1 at 2.53, 2 at 2.55 and 1 at 2.59 Å), 2 Ge at 2.61 Å and 4 Pt (1 at 2.81, 1 at 2.83 and 2 at 3.22 Å)", "Pt3": "5 Ga (2 at 2.53, 1 at 2.54 and 2 at 2.62 Å), 1 Ge at 2.57 Å and 2 Pt at 2.81 and 2.84 Å", "Pt4": "1 Ge at 2.51 Å, 5 Ga (2 at 2.54 and 3 at 2.59 Å) and 4 Pt (1 at 2.81, 1 at 2.84 and 2 at 3.22 Å)", "Ga1 and Ga3": "6 Pt at 2.54 to 2.62 Å and 2 Ga at 3.01 Å", "Ga2": "6 Pt (3 at 2.53, 2 at 2.59 and 1 at 2.61 Å) and 2 Ge at 3.04 Å", "Ge": "6 Pt at 2.51 to 2.61 Å and 2 Ga at 3.04 Å"}, "shortest_distances_of_other_pairs_Å": {"Ge–Ge": 3.69}, "lowest_mixture_of_other_formulas": [{"formula": "PtGa", "space_group": "P6_3/mmc", "share_of_atoms": 0.5, "formation_energy_eV_per_atom": -0.708, "structure_is_from": "Alexandria"}, {"formula": "Pt2GaGe", "space_group": "P2_1/m", "share_of_atoms": 0.5, "formation_energy_eV_per_atom": -0.612, "structure_is_by_analogy": true}], "energy_above_that_mixture_meV_per_atom": 1}, "structure": {"cell": {"a": 5.553, "b": 3.686, "c": 6.372, "beta": 90.06}, "sites": [["Pt", "1a", 0, 0, 0], ["Pt", "1a", 0.4983, 0, 0.0808], ["Pt", "1b", 0.0121, 0.5, 0.5768], ["Pt", "1b", 0.5099, 0.5, 0.4954], ["Ga", "1a", 0.3124, 0, 0.7082], ["Ga", "1a", 0.8057, 0, 0.3732], ["Ga", "1b", 0.6999, 0.5, 0.867], ["Ge", "1b", 0.1988, 0.5, 0.2084]], "relaxed_in": "r²SCAN", "before_relaxation": {"source": "a guess, made by putting other elements into another crystal's structure, and relaxing or resizing it with learned potentials", "space_group": "Pm", "cell": {"a": 5.556, "b": 3.709, "c": 6.332, "beta": 90.08}, "sites": [["Pt", "1a", 0, 0, 0], ["Pt", "1a", 0.498, 0, 0.085], ["Pt", "1b", 0.0144, 0.5, 0.583], ["Pt", "1b", 0.5119, 0.5, 0.492], ["Ga", "1a", 0.3147, 0, 0.7076], ["Ga", "1a", 0.809, 0, 0.3767], ["Ga", "1b", 0.6981, 0.5, 0.8706], ["Ge", "1b", 0.1962, 0.5, 0.2097]]}}, "notes_on_the_results": {"notes": ["The relaxed crystal is itself among the listed phases, one built by analogy with a form of Pt₄GeSi₃.", "No lower state came from starting with parallel spins."]}, "run_times": {"relaxation_and_ground_state": ["The learned potential PET-MAD, first guess at the structure, which DFT may not use (8 atoms): 10 s on 4 vCPUs (Intel Xeon).", "Our DFT code, r²SCAN single point, 4 runs (8 atoms): from 16 s (72 k-points, spin-polarised) to 35 s (240 k-points, spin-polarised, light settings) on 4 vCPUs (AMD EPYC), summing to 1.8 min.", "Our DFT code, r²SCAN single point (8 atoms, 672 k-points): 15 s on 16 vCPUs (AMD EPYC).", "Our DFT code, r²SCAN relaxation (8 atoms, 280 k-points, 6 steps): 15 s on 16 vCPUs (AMD EPYC).", "Our DFT code, r²SCAN single point with band energies (8 atoms, 324 k-points, bands at 452 k-points): 25 s on 16 vCPUs (AMD EPYC).", "Our DFT code, r²SCAN single point with density of states (8 atoms, 160 k-points, 1,280-point k-mesh for the density of states): 18 s on 16 vCPUs (AMD EPYC).", "Our DFT code, r²SCAN+SOC single point with density of states (8 atoms, 160 k-points, 1,280-point k-mesh for the density of states): 64 s on 16 vCPUs (AMD EPYC).", "Together these used 44 vCPU-minutes."]}}